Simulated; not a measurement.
{"property": "capture of carriers at a defect's level", "host": "4H-SiC", "formula": "SiC", "space_group": "P6_3mc", "defect": "Si on a site of C next to an interstitial H", "symbol": "Si_C–H_i", "level": "(0/-1)", "lies_on": "the quasi-cubic site of C", "method": "Every value is calculated by DFT, and not measured, in our plane-wave PAW DFT code. Each is under its method's name: the screened hybrid HSE06; DD-r²SCAN, which is r²SCAN with a share of 1/ε∞ = 0.151 of unscreened exact exchange; the middle-range hybrid HISS; or plain r²SCAN, whose gap is too narrow. The cell has 160 sites, on r²SCAN's lattice, with a shifted 2×2×2 k-mesh and smooth cutoffs centred on 480 eV (HSE06 and HISS) and 510 eV (DD-r²SCAN and r²SCAN). Each charge's start came from a search of many sites, shapes and spins in r²SCAN and HSE06, on an earlier build. HSE06 relaxed those starts. To find two states that a downhill path joins, one charge's structure is then given the other charge and relaxed. Each method relaxed both states at those spins, and followed each along the line through the minima, with closed shells kept unpolarised. Lower electronic states were searched for at both minima's structures, and not at the other points. The points take a looser SCF tolerance than the default, which moved a test's energy by under 0.2 meV. Where the carrier leaves its orbital on the defect, the difference of the two curves is extended as a straight line. Levels have Kumagai and Oba's correction (Phys. Rev. B 89, 195205), and count from that method's own band edges. The ions beyond the cell are added, as a second vibration that a point charge displaces, to the relaxation energies, Huang–Rhys factors, light, barriers and cross-sections. Cross-sections follow Alkauskas, Yan and Van de Walle (Phys. Rev. B 90, 075202), on each method's anharmonic curves. All take HSE06's electron–phonon coupling with the bands within 26 meV of the edge, uncorrected for the cell's charge, and a point charge's Sommerfeld factor at HSE06's harmonic mean mass. That analysis is by our own code. There is no spin–orbit coupling, dispersion term, vibrational entropy or narrowing of the gap by vibrations.", "lab_check": {"result": "This kind missed most of the marks that were set before it was compared with measurements. Only its levels passed. The figures are HSE06's, mostly for Si, Ge and GaN, and no gate oxide or silicon nitride was checked.", "levels": "Passed in HSE06 and DD-r²SCAN, and missed in the other two. 55 of 57 were found, and missed by 0.13 eV on average (10% of the gap), and by up to 0.67. DD-r²SCAN's missed by 0.13, HISS's by 0.18 and r²SCAN's by 0.28. Differences within a host missed by 0.14 eV, which is 90% of their mean size, though those over 0.2 eV had the right sign in 93% of pairs. The only three in oxides (Ga₂O₃ and ZnO) were all about 0.4 eV too shallow (34 to 71% of their depth). HSE06's gaps of GaN and AlN are 8% too narrow, and the other hybrids' 5 to 16% too wide. Oxides' gaps may be further off.", "relaxation_energies": "Missed. 20 were too large by 0.17 eV on average (53% of the measured mean), as an offset and not a factor, and the other hybrids' were larger still. In GaN about 0.07 eV of that comes from how the measured ones are defined. Changes within a host were good to 28%, and those over 0.1 eV had the right sign in 96% of pairs. Ten phonon energies were 37% too low, largely as they leave out the ions beyond the cell.", "light": "Missed. All 16 energies were too low, by 0.45 eV on average (17%; DD-r²SCAN's missed by 12% and HISS's by 11%) and by up to 1.3 in ZnO, though changes over 0.2 eV within a host all had the right sign. Ten widths in GaN were within 11% on average, but their order was unreliable.", "cross_sections": "Missed badly. 30 of 44 got a value. The 16 that release under three times their relaxation energy were off by a median factor of 10, and by up to 10⁵. The other 14 were off by a median factor of about 6,000, and by up to 10¹⁰ or more, nearly all too low, as were all 7 at attractive centres.", "barriers": "Missed. The cross-sections' own had a value for only 11, which missed by 0.02 eV on average, or as much as their size. Of the 16 classical barriers on the curves, 8 were under 0.1 eV, and the rest were 0.12 to 2.3 eV. So a high barrier or a small cross-section here doesn't show that the real capture is slow."}, "known_error": "A random sample, of 69 levels of 25 defects, was repeated in HSE06 in a cell about twice as large, at one k-point. In gaps over 2 eV the levels moved by 0.3% of the gap on average, the relaxation energies by 1.5% of their mean and the barriers by 5% of theirs. In narrower gaps those were 1.3%, 7% and 27%, the last mostly in a few cases. Cross-sections typically moved under twofold, but at worst by over 10⁵ (in Ge). By the later, fuller set of those repeats, about one in nine distances between the minima, and one in seven Huang–Rhys factors, moved by 10% or more. Searching 26 crossings in all coordinates changed their barriers by about 20% of their mean, and lowered 5 by over 0.1 eV. In a small cell, VASP's HSE06 repeated 172 sums of the two relaxation energies to 0.3% of their mean in the wider gaps, and to 0.5% in the narrower. In one more it ended in another electronic state, and was 55% higher. A barrier that rests on an extended curve is rough. Searching 61 defects again, with three times the random moves, found a lower state at 7 of their 183 stable charges (4%).", "definitions": "Q is the mass-weighted distance along the straight line from the higher charge's minimum (x = 0) to the lower's (x = 1). A charge's relaxation energy is its energy at the other's structure above its own minimum. Its phonon energy is from the cell's curvature along Q about that minimum, and its Huang–Rhys factor counts the phonons in its relaxation. A barrier on the curves is the least classical energy at which the two states meet, with the carrier at its band's edge. Tunnelling or a crossing off the line can make a real activation energy far lower, and a repulsive centre's field adds to it. Marcus's is (released − λ)²/4λ, for the mean relaxation energy λ, where the two are within twofold. A capture is inverted if it releases more than the final charge's relaxation energy. Light's energies are vertical ones, between the level and that band's edge. They're given where they lie in the gap and both charges keep the carrier on the defect, and don't show that it glows. A width is at half height, for a Gaussian. It takes one vibration along the line for all those in the cell, and so is narrower than they would give wherever soft and stiff ones both take part. A cross-section is for direct capture by many phonons alone, into one final structure, and is the coefficient over √(3kT/m), with the density-of-states mass. It leaves out capture through excited or hydrogen-like states, other vibrations, Auger capture and light, so a real one can be far larger. The carrier is taken to be in its band, though many oxides trap holes by themselves. A host's atom between the sites, with an empty site beside it, has sometimes just swung aside by about 1 Å, with its bonds whole. A small v is a vacancy.", "notes_with_values_in_HSE06_unless_they_name_another_method": ["Some of these results are doubtful; see the notes after them."], "band_gap_eV": {"HSE06": 3.14, "DD-r²SCAN": 3.5, "HISS": 3.68, "r²SCAN": 2.61}, "level_above_valence_band_eV": {"HSE06": 1.48, "DD-r²SCAN": 1.62, "HISS": 1.74, "r²SCAN": 1.15}, "distance_between_the_minima_u½Å": {"HSE06": 0.8, "DD-r²SCAN": 0.8, "HISS": 0.84, "r²SCAN": 0.75}, "longest_move_of_an_atom_Å": {"HSE06": 0.09, "DD-r²SCAN": 0.09, "HISS": 0.1, "r²SCAN": 0.08}, "part_of_each_relaxation_energy_from_ions_beyond_the_cell_eV": 0.09, "states": [{"charge": 0, "net_spin_μB": 1, "structure_in_HSE06": "One H lies between the sites, with 1 Si at 1.50 Å. One Si lies on a 4-fold site of C, with 4 Si at 2.17 to 2.29 Å. Those two atoms are 3.79 Å apart.", "relaxation_energy_eV": {"HSE06": 0.31, "DD-r²SCAN": 0.32, "HISS": 0.37, "r²SCAN": 0.28}, "phonon_energy_meV": {"HSE06": 54, "DD-r²SCAN": 55, "HISS": 57, "r²SCAN": 54}, "Huang_Rhys_factor": {"HSE06": 4.9, "DD-r²SCAN": 4.9, "HISS": 5.6, "r²SCAN": 4.3}}, {"charge": -1, "net_spin_μB": 0, "structure_in_HSE06": "One H lies between the sites, with 3 Si at 1.56 to 1.84 Å. One Si lies on a 4-fold site of C, with 4 Si at 2.16 to 2.20 Å. Those two atoms are 3.76 Å apart.", "relaxation_energy_eV": {"HSE06": 0.35, "DD-r²SCAN": 0.36, "HISS": 0.41, "r²SCAN": 0.31}, "phonon_energy_meV": {"HSE06": 59, "DD-r²SCAN": 60, "HISS": 63, "r²SCAN": 57}, "Huang_Rhys_factor": {"HSE06": 5.1, "DD-r²SCAN": 5.2, "HISS": 5.9, "r²SCAN": 4.5}}], "electron_capture": {"reaction": "Si_C–H_i(0) + e⁻ → Si_C–H_i(-1)", "centre": "neutral", "energy_released_eV": {"HSE06": 1.66, "DD-r²SCAN": 1.89, "HISS": 1.94, "r²SCAN": 1.46}, "Marcus's_barrier_eV": {"HSE06": 1.33, "DD-r²SCAN": 1.76, "HISS": 1.55, "r²SCAN": 1.16}, "emitted_light_eV": {"HSE06": 1.31, "DD-r²SCAN": 1.53, "HISS": 1.53, "r²SCAN": 1.15}, "its_width_at_0_K_eV": {"HSE06": 0.38, "DD-r²SCAN": 0.39, "HISS": 0.42, "r²SCAN": 0.36}, "absorbed_light_that_frees_the_carrier_eV": {"HSE06": 1.97, "DD-r²SCAN": 2.21, "HISS": 2.31, "r²SCAN": 1.74}, "doubts_on_the_cross_section": "In HSE06 the capture releases over three times its relaxation energy, where one vibration gives far too little, and other routes usually take over.", "direct_multiphonon_cross_section_at_300_K_cm²": {"HSE06": 9.5e-23, "DD-r²SCAN": 2.7e-24, "HISS": 9.4e-24, "r²SCAN": 6.6e-22}, "its_range_among_the_hybrids_in_decades": 1.5, "in_HSE06": {"coupling_eV_per_u½Å": 0.01, "coupling_taken_at": "Si_C–H_i(-1)", "Sommerfeld_factor_at_300_K": 1.0, "coefficient_at_300_K_cm³_per_s": 1.9e-15, "cross_section_cm²": {"150 K": 5.5e-23, "450 K": 2.8e-22}, "its_activation_energy_near_300_K_eV": 0.05}}, "hole_capture": {"reaction": "Si_C–H_i(-1) + h⁺ → Si_C–H_i(0)", "centre": "attractive", "energy_released_eV": {"HSE06": 1.48, "DD-r²SCAN": 1.62, "HISS": 1.74, "r²SCAN": 1.15}, "barrier_rests_on_an_extended_curve_in": "HISS", "Marcus's_barrier_eV": {"HSE06": 1.01, "DD-r²SCAN": 1.2, "HISS": 1.16, "r²SCAN": 0.62}, "emitted_light_eV": {"HSE06": 1.17, "DD-r²SCAN": 1.3, "HISS": 1.37, "r²SCAN": 0.86}, "its_width_at_0_K_eV": {"HSE06": 0.35, "DD-r²SCAN": 0.35, "HISS": 0.37, "r²SCAN": 0.34}, "absorbed_light_that_frees_the_carrier_eV": {"HSE06": 1.83, "DD-r²SCAN": 1.97, "HISS": 2.15, "r²SCAN": 1.45}, "doubts_on_the_cross_section": "In HSE06 the capture releases over three times its relaxation energy, where one vibration gives far too little, and other routes usually take over. An attractive centre often captures much faster through its hydrogen-like states.", "direct_multiphonon_cross_section_at_300_K_cm²": {"HSE06": 1.2e-20, "DD-r²SCAN": 1.1e-21, "HISS": 4.1e-22, "r²SCAN": 1.9e-18}, "its_range_among_the_hybrids_in_decades": 1.5, "in_HSE06": {"coupling_eV_per_u½Å": 0.018, "coupling_taken_at": "Si_C–H_i(0)", "Sommerfeld_factor_at_300_K": 13.0, "coefficient_at_300_K_cm³_per_s": 1.1e-13, "cross_section_cm²": {"150 K": 1.5e-20, "450 K": 1.7e-20}, "its_activation_energy_near_300_K_eV": 0.01}}, "agreement_between_methods": {"the_level_lies": {"in the gap's lower half": "HSE06, DD-r²SCAN, HISS and r²SCAN"}, "the_lower_barrier_on_the_curves_is": {"the electron's": "HSE06, DD-r²SCAN and HISS", "the hole's": "r²SCAN"}, "the_electron's_capture_is": {"inverted": "HSE06, DD-r²SCAN, HISS and r²SCAN"}, "the_hole's_capture_is": {"inverted": "HSE06, DD-r²SCAN, HISS and r²SCAN"}, "range_of_λ_among_the_hybrids_as_percent_of_its_mean": 17}, "atoms_in_HSE06": {"orbital_that_takes_the_carrier": "By Löwdin's projections at x = 0.5 and one k-point, which can make like atoms differ, it has 33% on Si1 (mostly p), 9% on H1 (mostly s), 9% on C6 (mostly p), 8% on C5 (mostly p) and 8% on C4 (mostly p), and 4% on the half of the atoms that is furthest from the defect.", "bonds_and_near_distances_that_change_most_Å_from_0_to_-1": ["Si2–Si1 2.293 → 2.199", "Si2–H1 1.502 → 1.561", "Si4–C7 1.886 → 1.912", "Si9–C4 1.889 → 1.865", "Si8–C4 1.888 → 1.864", "Si3–C6 1.894 → 1.871"], "columns": "atom | place at x = 0, in Å from the defect's middle | move to x = 1, in Å | moments at x = 0 and 1, in μB", "nearest_atoms": ["H1 | 0.00 1.77 0.68 | 0.00 -0.01 -0.06 | 0.03 0.00", "Si1 | 0.00 -1.77 -0.68 | 0.00 0.01 0.01 | 0.26 0.00", "Si2 | 0.00 0.38 0.11 | 0.00 -0.08 -0.03 | 0.13 0.00", "Si3 | -1.53 2.58 -0.06 | 0.04 -0.01 0.01 | 0.02 0.00", "Si4 | 1.54 2.59 -0.06 | -0.03 -0.01 0.01 | 0.02 0.00", "C1 | -1.56 2.58 1.85 | -0.01 0.01 0.01 | 0.01 0.00", "C2 | 1.56 2.58 1.85 | 0.00 0.01 0.01 | 0.01 0.00", "Si5 | 0.00 -1.84 -2.85 | 0.00 -0.03 0.03 | 0.02 0.00", "Si6 | -1.75 -2.85 0.04 | 0.02 -0.02 -0.02 | 0.03 0.00", "Si7 | 1.75 -2.84 0.04 | -0.02 -0.02 -0.02 | 0.03 0.00", "C3 | 0.00 3.49 -0.71 | 0.00 0.03 -0.01 | 0.01 0.00", "C4 | 0.00 -0.10 1.93 | 0.00 0.03 0.01 | 0.07 0.00", "C5 | 1.63 0.82 -0.73 | 0.00 0.02 0.01 | 0.07 0.00", "C6 | -1.62 0.81 -0.73 | 0.00 0.02 0.01 | 0.07 0.00", "Si8 | -1.55 0.80 2.50 | 0.01 0.01 0.00 | 0.01 0.00", "Si9 | 1.56 0.80 2.50 | -0.01 0.01 -0.01 | 0.01 0.00", "C7 | 3.08 3.48 -0.69 | -0.01 0.00 0.01 | 0.00 0.00"]}, "curves_in_HSE06": {"columns": "x | Q in u½Å | the cell's energy in eV above its own minimum, of Si_C–H_i(0) | of Si_C–H_i(-1). Brackets mark a point that the curve leaves out, as one charge's electrons are changing their state there or before it, and a dash one that wasn't obtained.", "points": ["-3.36 | -2.70 | 2.600 | 4.465", "-2.47 | -1.99 | 1.401 | 2.901", "-1.62 | -1.30 | 0.602 | 1.694", "-0.79 | -0.63 | 0.141 | 0.806", "0.00 | 0.00 | 0.000 | 0.258", "0.25 | 0.20 | 0.014 | 0.146", "0.50 | 0.40 | 0.056 | 0.065", "0.75 | 0.60 | 0.127 | 0.016", "1.00 | 0.80 | 0.225 | 0.000", "1.73 | 1.39 | 0.673 | 0.145", "2.48 | 1.99 | 1.387 | 0.610", "3.22 | 2.58 | 2.374 | 1.412", "3.97 | 3.19 | (3.723) | 2.616"]}, "host_crystal": {"primitive_cell_Å": ["3.0779 0.0000 0.0000", "-1.5390 2.6655 0.0000", "0.0000 0.0000 10.0772"], "supercell_matrix": [[0, 4, 0], [2, -1, -1], [-5, -2, 0]], "nearest_image_Å": 12.3, "means_over_directions_in_r²SCAN": {"optical_permittivity": 6.64, "static_permittivity": 10.0, "mean_longitudinal_optical_phonon_meV": 121}, "masses_of_one_band_and_valley_in_HSE06": {"electron": {"density_of_states": 0.35, "harmonic_mean": 0.34}, "hole": {"density_of_states": 1.6, "harmonic_mean": 0.68}}}, "notes_on_the_results": {"notes_with_values_in_HSE06_unless_they_name_another_method": ["This Si_C–H_i(0) lies 0.10 eV above the lowest that was found at that charge, which lies on the hexagonal site of C. The level between the two charges' lowest states, which needs a change of site, is at 1.59 eV from the valence band's edge.", "Si_C–H_i(0) is never the lowest charge (a negative U), by at least 0.26 eV: +1 and -1 are equal at 1.85 eV from the valence band's edge, though their lowest states and its own aren't all on one kind of site."]}, "run_times": ["HSE06 relaxation and search for lower electronic states in our DFT code, 4 runs (161 atoms): 23 to 28 s each on one H100.", "HSE06 in our DFT code: both charges' relaxations, the points of both curves, and the searches for lower electronic states (161 atoms): 198 s on one H100.", "HSE06 relaxation of the perfect supercell, and band edges in the primitive cell, in our DFT code (160 atoms): 14 s on one H200.", "HSE06 electron–phonon couplings with the band edges in our DFT code (161 atoms): 150 s on one H100.", "DD-r²SCAN in our DFT code: both charges' relaxations, the points of both curves, and the searches for lower electronic states (161 atoms): 258 s on one H100.", "DD-r²SCAN relaxation of the perfect supercell, and band edges in the primitive cell, in our DFT code (160 atoms): 15 s on one H200.", "HISS in our DFT code: both charges' relaxations, the points of both curves, and the searches for lower electronic states (161 atoms): 225 s on one H100.", "HISS relaxation of the perfect supercell, and band edges in the primitive cell, in our DFT code (160 atoms): 38 s on one H200.", "r²SCAN in our DFT code: both charges' relaxations, the points of both curves, and the searches for lower electronic states (161 atoms): 1,149 s on 32 vCPUs (AMD EPYC 9755).", "r²SCAN relaxation of the perfect supercell, and band edges in the primitive cell, in our DFT code (160 atoms): 17 s on 32 vCPUs (AMD EPYC)."]}